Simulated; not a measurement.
{"formula": "KCuSe3", "space_group": "C2/c", "property": "band gap", "method": {"name": "HSE06, without phonons or spin–orbit coupling", "program": "dft", "known_error": "In our tests HSE06 closed several narrow gaps, of up to 0.3 eV, and an optical one of 0.75 eV. A zero can also be false where the real crystal has a lower symmetry."}, "notes": ["The calculation keeps the crystal's symmetry, so it could miss a gap that needs orbitals or charges to order, or atoms to pair."], "values": {"band_gap_eV": 0.0}, "structure": {"cell": {"a": 6.857, "b": 9.831, "c": 7.299, "beta": 102.49}, "sites": [["K", "4e", 0, 0.2086, 0.25], ["Cu", "4e", 0, 0.5618, 0.25], ["Se", "4e", 0, 0.8194, 0.25], ["Se", "8f", 0.216, 0.4576, 0.0619]], "relaxed_in": "r²SCAN+rVV10", "starting_structure": "a calculated one from the Alexandria database"}, "ground_state": {"method": "r²SCAN+rVV10", "program": "dft", "energy_above_hull_meV_per_atom": 46, "band_gap_eV": 0.0, "magnetic_order": "none"}, "notes_on_the_results": {"notes": ["The remaining notes are on the crystal's structure and ground state.", "The crystal's relaxation began in space group P-1 with 10 atoms in the primitive cell, and ended within 0.03 Å of the higher symmetry of space group C2/c."]}, "run_times": {"this_property": ["HSE06 single point with band energies (10 atoms, 64 k-points, bands at 10 k-points): 44 s on 16 vCPUs (Intel Xeon).", "HSE06 single point (10 atoms, 64 k-points): 42 s on 16 vCPUs (Intel Xeon).", "Together these used 23 vCPU-minutes."]}}